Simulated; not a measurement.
{"formula": "FeTa2O6", "space_group": "Pbcn", "property": "a calculation that gave no result", "of": {"calculation": "magnetocrystalline anisotropy", "settings": {"functional": "r2SCAN", "self-consistent": false}}, "method": {"name": "magnetocrystalline anisotropy, for the crystal as relaxed in r²SCAN+U (U = 2.5 eV on Fe)", "program": "dft"}, "notes": ["The remaining notes are on the crystal's structure and ground state.", "In our tests on oxides, the gap in r²SCAN with a U missed measured ones by 0.5 eV on average, and was about as often too wide as too narrow.", "r²SCAN+U can choose the wrong magnetic order, or give one to a crystal that really has none."], "caution": "The crystal's structure or ground state is in some doubt; see the notes after the results.", "structure": {"cell": {"a": 14.347, "b": 5.785, "c": 5.039}, "sites": [["Fe", "4c", 0, 0.162, 0.25], ["Ta", "8d", 0.1613, 0.3235, 0.7639], ["O", "8d", 0.081, 0.1199, 0.9168], ["O", "8d", 0.099, 0.3985, 0.4364], ["O", "8d", 0.245, 0.3748, 0.0897]], "relaxed_in": "r²SCAN+U (U = 2.5 eV on Fe)", "starting_structure": "a guess, made by putting other elements into a known structure and scaling its cell"}, "ground_state": {"method": "r²SCAN+U", "program": "dft", "energy_above_hull_meV_per_atom": 7, "magnetic_order": "ferromagnetic", "kind_of_order_is_decided_in_this_method": false}, "notes_on_the_results": {"notes": ["The anisotropy is not settled, since the spins' response to spin–orbit coupling comes out unstable. An unstable response may be the method's fault, or the calculated collinear order may be no minimum.", "The remaining notes are on the crystal's structure and ground state.", "The crystal lies 7 meV per atom above another structure of this formula, a measured one (COD 9012189) in space group P4_2/mnm.", "The magnetic order is undecided, since the lowest states are too close to rank with confidence.", "The gap depends on the order: in r²SCAN+U and on the same k-points, another state, with opposed spins and no net moment, has a gap that is 0.13 eV wider."]}, "run_times": {"this_calculation": ["r²SCAN single point with force-theorem magnetic anisotropy, stopped by an error, 3 runs (36 atoms, 30 k-points, spin-polarised): 2.0 to 3.8 min each on 16 vCPUs, summing to 8.6 min."]}}